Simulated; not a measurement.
{"formula": "C24H28Nd2O26", "space_group": "P-1", "property": "orbital make-up of the electronic states", "method": {"name": "r²SCAN+rVV10, with Löwdin's projections of the states", "program": "our DFT code", "known_error": "In our tests on 61 crystals, our DFT code and VASP agreed within 0.05 eV on a centre and 1 point on a share nine times in ten, but another choice of orbitals often changes a share by 10 to 60% of itself, and typically moves a centre by 0.1 eV, or by 0.3 for an early metal's d and 0.7 for a metal's p."}, "notes": ["Our DFT code projects the states on free atoms' orbitals, made orthogonal by Löwdin's method, and our own script averages over energy, so counts and shares are approximate.", "A shell's centre is the mean energy of the middle 80% of its filled states, over all its element's atoms, and its marks are the means around their 10% and 90% points. Its count includes its share of the bonds, so a formally empty shell has one too.", "Energies are from the valence-band top, and states are counted down to −12 eV. A shell may have gaps between its marks, so its centre is a mean and needn't be a level. Weight in a distant band can pull a mark far out, and the centre too.", "The shares of the highest filled and the lowest empty state are means over any states that are degenerate with them. Those within 0.3 eV can differ, since a flatter band nearby can outweigh that state.", "The rest of the states lies in shells that aren't named, such as most elements' outer s, or in no orbital, as between the atoms. Most metals' empty p shells aren't projected on, so their neighbours' counts and shares take in part of that weight.", "The d shell of Nd is wide enough to take in part of the neighbours' states, so its weight in the filled states can be too high.", "The remaining notes are on the crystal's structure and ground state.", "Nd is calculated as trivalent, with its 4f electrons held in the core, so their moment and levels are left out. Its PAW file is pslibrary's, regenerated with an added f projector that was set by agreement with VASP.", "The gap in r²SCAN+rVV10 is usually too narrow, but the 4f levels that are left out, above all Pr's and Tb's, can really lie inside a wide gap, and make the real one narrower still."], "caution": "Some of these results are doubtful; see the notes after them.", "structure": {"cell": {"a": 7.926, "b": 9.677, "c": 10.846, "alpha": 74.76, "beta": 74.22, "gamma": 75.6}, "sites": [["Nd", "2i", 0.0429, 0.297, 0.1421], ["H", "2i", 0.0225, 1.017, 0.7427], ["H", "2i", -0.0129, 0.4605, 0.7204], ["H", "2i", 0.0869, 0.1452, 0.5188], ["H", "2i", 0.1449, 0.9734, 0.1398], ["H", "2i", 0.1843, 0.7705, 0.5399], ["H", "2i", 0.2398, 0.79, 0.9691], ["H", "2i", 0.2296, 0.5566, 0.0878], ["H", "2i", 0.2607, 0.4547, 0.4095], ["H", "2i", 0.3186, 0.6639, 0.89], ["H", "2i", 0.3099, 0.0248, 0.9521], ["H", "2i", 0.3326, 0.4379, 0.1905], ["H", "2i", 0.3695, 0.9649, 0.7381], ["H", "2i", 0.4627, 0.8923, 0.9344], ["H", "2i", 0.447, 0.7866, 0.2201], ["C", "2i", 0.2154, 0.3299, 0.8592], ["C", "2i", 0.2272, 0.4047, 0.6164], ["C", "2i", 0.2785, 0.1394, 0.3157], ["C", "2i", 0.3107, 0.3346, 0.7215], ["C", "2i", 0.3171, 0.0481, 0.5464], ["C", "2i", 0.327, 0.4033, 0.4897], ["C", "2i", 0.3914, 0.6594, 0.6716], ["C", "2i", 0.3915, 0.0675, 0.4107], ["C", "2i", 0.4077, 0.7264, 0.4289], ["C", "2i", 0.4265, 0.9806, 0.6337], ["C", "2i", 0.4922, 0.6601, 0.5351], ["C", "2i", 0.4904, 0.2679, 0.698], ["O", "2i", 0.0333, 0.0357, 0.171], ["O", "2i", 0.0537, 0.4707, 0.63], ["O", "2i", 0.1112, 0.4431, 0.8948], ["O", "2i", 0.1149, 0.1942, 0.3592], ["O", "2i", 0.1414, 0.0936, 0.595], ["O", "2i", 0.2145, 0.6986, 0.9592], ["O", "2i", 0.223, 0.7093, 0.6885], ["O", "2i", 0.2389, 0.2135, 0.9441], ["O", "2i", 0.2216, 0.4673, 0.1575], ["O", "2i", 0.2332, 0.7873, 0.444], ["O", "2i", 0.3379, 0.1501, 0.1936], ["O", "2i", 0.3412, 0.9194, 0.9845], ["O", "2i", 0.4676, 0.6136, 0.7665]], "relaxed_in": "r²SCAN+rVV10", "starting_structure": "a measured one from the Crystallography Open Database"}, "values": {"filled_shells": {"Nd 5d": {"electrons_per_atom": 1.1, "centre_eV": -5.3, "lower_mark_eV": -8.7, "upper_mark_eV": -2.7}, "H 1s": {"electrons_per_atom": 0.4, "centre_eV": -7.98, "lower_mark_eV": -10.4, "upper_mark_eV": -4.9}, "C 2p": {"electrons_per_atom": 2.3, "centre_eV": -5.83, "lower_mark_eV": -10.0, "upper_mark_eV": -1.6}, "O 2p": {"electrons_per_atom": 4.8, "centre_eV": -5.07, "lower_mark_eV": -9.2, "upper_mark_eV": -2.4}}, "shares_within_0.3_eV_of_the_valence_band_top_percent": {"C 2p": 64, "O 2p": 35, "the rest": 1}, "shares_within_0.3_eV_of_the_conduction_band_bottom_percent": {"C 2p": 71, "O 2p": 22, "Nd 5d": 2, "the rest": 4}, "shares_of_the_highest_filled_state_percent": {"C 2p": 63, "O 2p": 35, "the rest": 1}, "shares_of_the_lowest_empty_state_percent": {"C 2p": 71, "O 2p": 23, "Nd 5d": 2, "the rest": 4}}, "ground_state": {"method": "r²SCAN+rVV10", "program": "our DFT code", "energy_above_hull_meV_per_atom": 114, "magnetic_order_without_4f_moments": "none"}, "notes_on_the_results": {"notes": ["What a shell has below the lowest energy that is counted, as in the 2s bands of N, O and F, is left out, so its count can be short. That limit may run through a band here, so the marks and centres of H 1s may depend on it."]}, "run_times": {"this_property": ["Our DFT code, r²SCAN+rVV10 single point with density of states (80 atoms, 36 k-points, 288-point k-mesh for the density of states): 6.7 min on 16 vCPUs (AMD EPYC)."]}}